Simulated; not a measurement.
{"formula": "Y10Si6B", "space_group": "P-31m", "property": "orbital make-up of the electronic states", "method": {"name": "r²SCAN, with Löwdin's projections of the states", "program": "our DFT code", "known_error": "In our tests on 61 crystals, our DFT code and VASP agreed within 0.05 eV on a centre and 1 point on a share nine times in ten, but another choice of orbitals often changes a share by 10 to 60% of itself, and typically moves a centre by 0.1 eV, or by 0.3 for an early metal's d and 0.7 for a metal's p."}, "notes": ["Our DFT code projects the states on free atoms' orbitals, made orthogonal by Löwdin's method, and our own script averages over energy, so counts and shares are approximate.", "A shell's centre is the mean energy of the middle 80% of its filled states, over all its element's atoms, and its marks are the means around their 10% and 90% points. Its count includes its share of the bonds, so a formally empty shell has one too.", "Energies are from the Fermi level, and states are counted down to −17 eV. A shell may have gaps between its marks, so its centre is a mean and needn't be a level. Weight in a distant band can pull a mark far out, and the centre too.", "Densities of states are of both spins, and are converged to about 5%, except beside narrow peaks and in dips. Those at the Fermi level are averaged over about 0.1 eV, so beside a steep edge they take in its tail.", "The rest of the states lies in shells that aren't named, such as most elements' outer s, or in no orbital, as between the atoms. Most metals' empty p shells aren't projected on, so their neighbours' counts and shares take in part of that weight.", "The d shell of Y is wide enough to take in part of the neighbours' states, so its weight in the filled states and at the Fermi level can be too high."], "caution": "The crystal's structure or ground state is in some doubt; see the notes after the results.", "structure": {"cell": {"a": 8.513, "c": 6.448}, "sites": [["Y", "2c", "1/3", "2/3", 0], ["Y", "2d", "1/3", "2/3", 0.5], ["Y", "6k", 0.2433, 0, 0.2314], ["Si", "6k", 0.3957, 0, 0.7527], ["B", "1a", 0, 0, 0]], "relaxed_in": "r²SCAN", "starting_structure": "a calculated one from the Materials Project"}, "values": {"filled_shells": {"Y 4d": {"electrons_per_atom": 2.0, "centre_eV": -2.0, "lower_mark_eV": -6.1, "upper_mark_eV": -0.4}, "Si 3p": {"electrons_per_atom": 3.2, "centre_eV": -1.99, "lower_mark_eV": -3.4, "upper_mark_eV": -0.9}, "B 2p": {"electrons_per_atom": 2.5, "centre_eV": -1.08, "lower_mark_eV": -2.8, "upper_mark_eV": -0.3}}, "states_at_the_fermi_level_per_eV_per_atom": 0.44, "mean_states_per_eV_per_atom_in_ranges_from_the_fermi_level": {"−1.5 to 0 eV": 0.69, "−0.3 to 0 eV": 0.44, "0 to 0.3 eV": 0.51, "0 to 1.5 eV": 0.66}, "shares_at_the_fermi_level_percent": {"Y 4d": 79, "Si 3p": 8, "B 2p": 6, "the rest": 7}, "states_at_the_fermi_level_per_eV_per_atom_of_its_element": {"Y 4d": 0.59, "Si 3p": 0.11, "B 2p": 0.43}}, "ground_state": {"method": "r²SCAN", "program": "our DFT code", "energy_above_hull_meV_per_atom": 65, "magnetic_order": "ferromagnetic", "kind_of_order_is_decided_in_this_method": false}, "notes_on_the_results": {"notes": ["Within 1.5 eV of the Fermi level the density of states, per eV and atom and averaged over about 0.1 eV, is highest (1.23) at −1.15 eV. It stays above half of that from −2.53 to −0.88 eV, which reaches beyond those 1.5 eV. Within 1.5 eV of the Fermi level it is lowest (0.39) at −0.10 eV.", "The remaining notes are on the crystal's structure and ground state.", "The magnetic order is undecided, since no order with opposed spins was tried. DFT often gives a metal weak moments that the real one lacks, so this one's may not be real."]}, "run_times": {"this_property": ["Our DFT code, r²SCAN single point with density of states, 2 runs (17 atoms, 150 k-points, 810-point k-mesh for the density of states, spin-polarised): 73 to 86 s each on 16 vCPUs (AMD EPYC)."]}}